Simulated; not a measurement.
{"formula": "Sr2Pd4AgBi3", "space_group": "P-4m2", "property": "plasma frequency and Fermi velocity", "method": {"name": "r²SCAN+rVV10", "program": "The DFT code and BoltzTraP2 26.3.1", "known_error": "In our tests on 28 metals, its plasma frequencies missed the measured ones by 13% in the median and were mostly too high, most of all in the magnets Fe and FeSn, at 1.7 and 2.6 times the measured."}, "notes": ["BoltzTraP2 interpolated the bands from 228 irreducible k-points. The sums over the Fermi surface are at 300 K, without spin–orbit coupling. The plasma frequency is Drude's, unscreened. All electrons are taken to have one mean free path λ, which isn't calculated. Correlations that make electrons heavier are left out."], "structure": {"cell": {"a": 4.748, "c": 10.654}, "sites": [["Sr", "2g", 0, 0.5, 0.2486], ["Pd", "1a", 0, 0, 0], ["Pd", "1b", 0.5, 0.5, 0], ["Pd", "2g", 0, 0.5, 0.6216], ["Ag", "1c", 0.5, 0.5, 0.5], ["Bi", "1d", 0, 0, 0.5], ["Bi", "2g", 0, 0.5, 0.8714]], "relaxed_in": "r²SCAN+rVV10", "starting_structure": "a calculated one from the Alexandria database"}, "values": {"plasma_frequency_eV": 3.99, "rms_fermi_velocity_1e5_m_per_s": 5.72, "resistivity_times_mean_free_path_1e-16_ohm_m2": 18.6, "lowest_plasma_frequency_eV": 2.79, "highest_plasma_frequency_eV": 4.47, "resistivity_times_mean_free_path_along_best_axis_1e-16_ohm_m2": 15.1, "resistivity_times_mean_free_path_along_worst_axis_1e-16_ohm_m2": 34.8}, "ground_state": {"method": "r²SCAN+rVV10", "program": "dft", "energy_above_hull_meV_per_atom": 20, "magnetic_order": "none"}, "notes_on_the_results": {"notes": ["The plasma frequency is 4.47 eV in the ab plane and 2.79 along c, with a root mean square of 3.99. On their own k-mesh, these sums have 0.45 states per eV and atom at the Fermi level.", "The resistivity times λ is 15.1 × 10⁻¹⁶ Ω m² in the ab plane and 34.8 along c, with a harmonic mean of 18.6."]}, "run_times": {"this_property": ["r²SCAN+rVV10 single point with band energies, 5 runs (10 atoms, 196 k-points): from 11 s (bands at 40 k-points) to 45 s (bands at 320 k-points) on 16 vCPUs (AMD EPYC), summing to 2.4 min.", "BoltzTraP2, band interpolation and Boltzmann transport, 3 runs (10 atoms, 6 bands): from 4 s (40 irreducible k-points) to 8 s (228 irreducible k-points) on 4 vCPUs (Intel Xeon), summing to 16 s.", "Together these used 39 vCPU-minutes."]}}